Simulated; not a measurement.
{"material": "amorphous Ga₂₇Te₅₉Se₁₄", "family": "selector and phase-change alloys", "design": {"base": "Te", "second": "Ga", "second_percent": 27, "third": "Se", "third_percent": 14, "fourth": null, "fourth_percent": 0}, "nominal_atomic_percent": {"Ga": 27.0, "Se": 14.0, "Te": 59.0}, "method": "One cell of this glass, which learned potentials quenched from the melt and DFT then relaxed. One cell's values scatter about the glass's. The melts were cooled under a load, which was chosen to bring six trial glasses near their measured densities. So fast a quench leaves more disorder than a real glass has, and the composition may really crystallise or unmix. VASP then calculated the cells in r²SCAN+rVV10 at one k-point, without spin. A cell counts as relaxed if no force is over 0.15 eV/Å. A learned potential proposes how the ions follow a strain or a field, and directions in which it slides are pinned. That can leave one cell's modulus a fifth too high. The moduli are Voigt's averages, an upper bound. Neighbours are counted within 0.4 Å of the sum of their covalent radii but not across four-membered rings, and their means are over the atoms. The mean bond length averages each kind of bond's median. The formation energy is from the elements' crystals and molecules, whose runs had their own cutoff and k-meshes, with no correction. The electrons' responses are plain r²SCAN's. The spectrum is of independent electrons on a finer mesh, with the empty bands raised by HSE06's shift. Tauc's line is fitted where α is 100,000 to 400,000 per cm. The index is at 1550 nm, from that spectrum alone. The index leaves out the defects' absorption, below the Tauc gap or under 0.25 eV in r²SCAN. A nearly gapless cell's index can be a fifth from the others'.", "check_against_measurements": {"summary": "Against measurements on chalcogenide films and glasses, this method's mean error, and its root-mean-square error in a change, were: density 3% low and 4% (32 cases, and 1 with no value); Young's modulus 14% low and 20% (32 cases); index 7% high and 11% (18 cases); dielectric constant κ 4% high and 24% (8 cases, and 2 with no value); Tauc gap 22% low and 29% (27 cases). Over amorphous materials of all sorts, they were 1% high and 2% for 50 bond lengths, and 1% high and 13% for 53 coordination numbers. Between like materials the Tauc gap did no better than predicting no change. There were too few cases to judge dielectric constant κ. No formation energy or thermal conductivity was compared.", "properties": {"density": {"bar": "met", "least_change_taken_as_resolved": "10%"}, "Young's modulus": {"bar": "missed, with an error in a change of 20%, against a bar of 13% and 44% for predicting no change", "least_change_taken_as_resolved": "22%"}, "refractive index": {"bar": "missed, with an error in a change of 11%, against a bar of 3.5% and 22% for predicting no change", "least_change_taken_as_resolved": "13%"}, "mean bond length": {"bar": "missed, with an error in a change of 2.7% among films, against a bar of 2% and 22% for predicting no change", "least_change_taken_as_resolved": "4%"}, "mean coordination number": {"bar": "missed, with an error in a change of 13% (15% among films), against a bar of 10% and 69% for predicting no change", "least_change_taken_as_resolved": "17%"}}, "failed": {"Tauc gap, between like materials": "an error in a change of 29%, against a bar of 9% and 24% for predicting no change"}}, "atoms_in_the_cell": {"Ga": 26, "Se": 14, "Te": 58}, "density_g_per_cm3": 5.323, "youngs_modulus_gpa": 24.277, "mean_coordination": 2.816, "mean_bond_length_angstrom": 2.642, "formation_energy_ev_per_atom": -0.233, "refractive_index": 3.514, "tauc_gap_ev": 0.93, "bulk_modulus_gpa": 18.139, "shear_modulus_gpa": 9.506, "hse06_gap_between_levels_at_gamma_ev": 0.25, "failures": ["It gave no response to a field. Its gap in r²SCAN is under 0.25 eV, which is too narrow for a finite field."], "structure_from_the_learned_potential": {"cubic_cell_side_angstrom": 14.711, "positions_angstrom": {"Ga": [[1.095, 4.372, 9.399], [3.696, 12.134, 7.143], [8.897, 7.132, 7.452], [5.801, 7.857, 12.515], [2.845, 4.719, 2.482], [6.347, 14.667, 12.795], [12.243, 5.474, 13.92], [4.026, 0.423, 5.176], [12.724, 14.699, 4.657], [5.22, 5.266, 14.385], [8.837, 11.019, 8.028], [0.214, 2.688, 12.837], [2.945, 9.288, 10.475], [1.007, 1.91, 3.762], [1.272, 12.695, 4.45], [6.145, 11.396, 10.612], [7.791, 14.519, 1.289], [12.595, 9.367, 2.139], [0.814, 10.99, 0.327], [10.175, 3.974, 8.422], [4.86, 11.741, 3.936], [8.506, 5.625, 14.486], [4.326, 12.565, 14.506], [3.706, 5.623, 10.464], [3.409, 1.841, 10.729], [0.87, 0.375, 7.328]], "Se": [[5.177, 13.994, 6.887], [3.392, 3.646, 8.998], [8.161, 5.29, 8.722], [3.973, 10.327, 5.609], [5.615, 5.458, 11.904], [3.047, 5.832, 0.347], [14.705, 14.419, 3.269], [2.655, 2.371, 2.132], [2.398, 9.73, 1.808], [1.484, 5.855, 11.232], [1.279, 12.746, 6.854], [3.292, 13.55, 3.415], [6.226, 12.218, 12.934], [2.175, 1.873, 5.945]], "Te": [[4.922, 6.109, 3.296], [5.879, 1.149, 10.589], [10.581, 3.546, 5.846], [1.888, 12.957, 13.796], [12.373, 4.91, 9.677], [5.311, 5.839, 5.955], [3.618, 11.741, 9.794], [8.843, 0.549, 13.617], [12.612, 9.808, 4.828], [7.064, 3.532, 0.287], [10.586, 10.017, 9.787], [9.093, 6.298, 4.86], [2.716, 2.204, 13.161], [10.611, 5.819, 1.42], [4.386, 7.716, 8.878], [10.953, 3.522, 12.724], [4.867, 10.601, 1.521], [14.168, 2.417, 10.263], [9.412, 5.948, 12.021], [7.69, 12.954, 9.272], [12.932, 1.287, 13.901], [10.151, 8.579, 1.492], [14.564, 4.64, 14.495], [10.299, 12.714, 6.648], [0.69, 10.104, 4.129], [8.67, 1.456, 3.178], [0.886, 5.623, 4.042], [11.858, 6.303, 5.301], [7.174, 8.971, 10.614], [12.436, 11.895, 8.804], [11.391, 0.997, 2.634], [8.851, 1.256, 6.603], [11.626, 7.668, 12.642], [5.532, 2.224, 4.026], [14.398, 7.647, 1.383], [14.44, 8.952, 13.627], [11.355, 7.95, 7.829], [0.369, 8.717, 10.121], [2.448, 6.998, 6.912], [6.487, 3.172, 6.428], [5.253, 0.277, 0.511], [13.009, 0.658, 7.117], [14.319, 11.311, 10.896], [8.663, 9.066, 4.255], [9.565, 1.598, 9.274], [10.263, 12.916, 13.079], [13.747, 3.586, 3.66], [0.689, 9.172, 7.31], [8.106, 11.98, 1.826], [1.431, 0.225, 9.912], [12.327, 14.205, 11.841], [7.208, 12.678, 4.383], [6.75, 7.534, 0.232], [11.531, 12.31, 4.057], [14.14, 5.048, 7.523], [3.519, 8.964, 12.941], [7.347, 9.196, 6.894], [13.09, 11.746, 1.198]]}}, "structure_relaxed_by_dft": {"cubic_cell_side_angstrom": 14.765, "positions_angstrom": {"Ga": [[1.012, 4.399, 9.577], [3.741, 12.134, 7.118], [8.881, 7.263, 7.54], [5.764, 7.916, 12.523], [2.985, 4.845, 2.47], [6.363, 14.744, 12.838], [12.205, 5.303, 14.049], [4.178, 0.378, 5.204], [12.886, 14.762, 4.509], [5.222, 5.306, 14.425], [8.811, 11.382, 8.217], [0.173, 2.614, 12.914], [2.896, 9.3, 10.429], [1.178, 2.006, 3.854], [1.362, 12.815, 4.381], [6.08, 11.435, 10.678], [7.86, 14.527, 1.256], [12.525, 9.276, 2.229], [1.091, 10.945, 0.282], [10.177, 3.948, 8.363], [4.89, 11.729, 3.941], [8.467, 5.592, 14.607], [4.368, 12.688, 14.632], [3.594, 5.67, 10.598], [3.405, 1.881, 10.795], [0.951, 0.345, 7.315]], "Se": [[5.284, 13.942, 6.905], [3.315, 3.718, 9.112], [8.2, 5.321, 8.733], [4.014, 10.311, 5.602], [5.581, 5.516, 11.942], [3.05, 5.893, 0.314], [0.157, 14.61, 3.206], [2.719, 2.505, 2.155], [2.514, 9.7, 1.83], [1.383, 5.894, 11.416], [1.33, 12.777, 6.796], [3.427, 13.614, 3.403], [6.171, 12.294, 12.986], [2.35, 1.853, 6.014]], "Te": [[5.169, 6.027, 3.36], [5.927, 1.381, 10.733], [10.679, 3.532, 5.814], [1.912, 13.115, 14.019], [12.353, 4.895, 9.661], [5.432, 5.699, 6.033], [3.581, 11.759, 9.772], [8.934, 0.376, 13.609], [12.59, 10.183, 4.795], [7.0, 3.511, 0.293], [10.689, 10.232, 9.737], [8.83, 6.613, 4.917], [2.687, 2.165, 13.228], [10.57, 5.777, 1.478], [4.307, 7.653, 8.899], [10.95, 3.317, 12.861], [4.958, 10.649, 1.492], [14.187, 2.375, 10.324], [9.359, 5.757, 12.111], [7.586, 13.169, 9.544], [12.974, 1.138, 13.989], [10.101, 8.531, 1.569], [14.53, 4.471, 14.703], [10.318, 12.889, 6.62], [0.649, 10.293, 3.921], [8.728, 1.244, 3.274], [0.978, 5.897, 3.938], [11.583, 6.163, 5.35], [7.256, 9.097, 10.756], [12.485, 12.205, 8.802], [11.458, 0.999, 2.527], [9.111, 0.698, 6.88], [11.544, 7.407, 12.604], [5.723, 2.141, 4.023], [14.372, 7.644, 1.325], [14.279, 9.242, 13.75], [11.344, 8.118, 7.889], [0.316, 8.791, 9.95], [2.428, 6.926, 6.841], [6.59, 3.136, 6.436], [5.328, 0.319, 0.545], [13.147, 0.641, 7.004], [14.295, 11.391, 10.9], [8.328, 9.39, 4.515], [9.773, 1.579, 9.434], [10.263, 12.768, 13.019], [13.998, 3.768, 3.935], [0.747, 9.156, 7.153], [8.07, 11.927, 1.699], [1.425, 0.253, 9.92], [12.411, 14.098, 11.904], [7.329, 12.516, 4.335], [6.771, 7.591, 0.19], [11.749, 12.56, 3.402], [14.215, 5.183, 7.644], [3.441, 8.989, 12.92], [7.307, 9.427, 7.203], [13.089, 11.56, 0.943]]}}, "run_times": ["melt and quench on a learned NEP in LAMMPS, and an anneal on PET-MAD-S 1.6, 6 runs (98 to 102 atoms): 971 to 1,168 s each on 4 vCPUs (AMD EPYC).", "r²SCAN+rVV10 relaxation in VASP, 6 runs (98 to 102 atoms): 733 to 1,400 s each on 16 vCPUs (AMD EPYC, Intel Xeon).", "r²SCAN response to a field in VASP, 2 runs (98 to 102 atoms): 4,191 to 6,660 s each on 16 vCPUs (AMD EPYC).", "r²SCAN+rVV10 force constants in VASP, 2 runs (98 to 102 atoms): 521 to 716 s each on 16 vCPUs (AMD EPYC, Intel Xeon).", "r²SCAN+rVV10 elastic constants in VASP, 6 runs (98 to 102 atoms): 864 to 1,448 s each on 16 vCPUs (AMD EPYC).", "HSE06 levels in VASP, 4 runs (98 to 102 atoms): 185 to 318 s each on 16 vCPUs (AMD EPYC, Intel Xeon).", "r²SCAN optical spectrum in VASP, 4 runs (98 to 102 atoms): 451 to 856 s each on 16 vCPUs (AMD EPYC, Intel Xeon).", "r²SCAN response to a field in VASP, with no result, 2 runs: 80 to 121 s each on 16 vCPUs (AMD EPYC, Intel Xeon)."]}